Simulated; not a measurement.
{"formula": "NiUS3", "space_group": "Pnma", "property": "Bader charges", "method": {"name": "r²SCAN, with Bader's analysis of the density", "program": "our DFT code", "known_error": "In our tests on over 100 crystals, our DFT code's and VASP's mean charges of an element differed by 0.01 e in the median, and by about 0.3 e at most, in perchlorates, where our DFT code's match a calculation with all the electrons."}, "notes": ["Sites are numbered by element in the order of the structure's list, and are given only where an element's atoms differ by 0.05 e or more.", "A Bader charge is not an oxidation state: in a salt it's usually smaller, and in an alloy it also counts how the atoms share the space.", "Our own script averages the atoms' charges, and gives any maximum of the density on a bond between two like atoms of a non-metal or metalloid to those atoms.", "Electrons between the atoms, as in an electride, count as an atom's unless the density has a maximum there.", "The values leave out spin–orbit coupling.", "The remaining notes are on the crystal's structure and ground state.", "A partly filled 5f shell has several states in r²SCAN, and a calculation can end in one that is up to 0.1 eV per atom above the lowest, with another gap and another ranking of the magnetic orders.", "The ground state's moments on uranium are the spins alone, without the orbital moments that spin–orbit coupling brings. The real moments on uranium, and their order, may be quite different, or they may vanish.", "r²SCAN puts the filled 5f levels of uranium too high and the empty ones too low, which can close a gap, and then makes its magnetic order unreliable.", "r²SCAN can give a metal moments that are too large, or that the real one lacks, and can choose the wrong order."], "caution": "The crystal's structure or ground state is in some doubt; see the notes after the results.", "structure": {"cell": {"a": 7.602, "b": 8.297, "c": 5.91}, "sites": [["Ni", "4a", 0, 0, 0], ["U", "4c", 0.1243, 0.25, 0.4344], ["S", "4c", 0.4581, 0.25, 0.6335], ["S", "8d", 0.1539, 0.5494, 0.6854]], "relaxed_in": "r²SCAN", "starting_structure": "a calculated one from the Materials Project"}, "values": {"mean_charges_e": {"Ni": 0.59, "U": 2.14, "S": -0.91}, "charges_of_unlike_sites_e": {"S1": -0.85, "S2": -0.94}, "mean_basin_volumes_Å3": {"Ni": 10.9, "U": 18.4, "S": 21.3}}, "ground_state": {"method": "r²SCAN", "program": "our DFT code", "energy_above_hull_meV_per_atom": 29, "magnetic_order": "ferromagnetic"}, "notes_on_the_results": {"notes": ["The remaining notes are on the crystal's structure and ground state.", "The ground state's bands, in r²SCAN, touch or overlap only slightly, and that functional can close a real gap.", "Spin–orbit coupling takes the ground state's density of states at the Fermi level from 0.07 to 0.09 per eV per atom."]}, "run_times": {"this_property": ["Our DFT code, r²SCAN single point with Bader charges (20 atoms, 240 k-points, spin-polarised): 2.3 min on 16 vCPUs (AMD EPYC)."]}}